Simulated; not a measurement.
{"formula": "Ce7Ir3", "space_group": "P6_3mc", "property": "electron–phonon coupling and superconductivity", "method": {"name": "An attempt at harmonic phonons and their coupling to the electrons by linear response in r²SCAN, without spin–orbit coupling, and then at the isotropic Eliashberg equations, with an assumed μ* of 0.13, the conventional value (arXiv:cond-mat/9604124), which we take at the phonons' root mean square energy", "program": "dft", "known_error": "In our tests on 39 superconductors it gave 0.3 to 5.5 times the measured transition temperature, and typically 1.3 times, on 20 its λ was typically 1.5 times the value inferred from experiment, and a few metals that hardly superconduct, or don't, got transitions of up to 12 K, but no crystal in those tests has f electrons among its bands."}, "notes": ["The DFT code relaxed the crystal again in r²SCAN, where its volume is 6.1% smaller and its atoms move by up to 0.15 Å. Linear response gave its harmonic phonons and their coupling to the electrons, on a mesh that stands for a supercell 12 Å wide. The electrons' smearing of 0.4 eV, with which the phonons were calculated, can hide a weak charge-density wave. For the sums over the Fermi surface, the phonons and their coupling were interpolated onto a much denser mesh.", "The remaining notes are on the crystal's structure and ground state.", "r²SCAN leaves the 4f electron of trivalent Ce at the Fermi level, which can make an insulator a metal. A partly filled 4f shell has several states in r²SCAN, and a calculation can end in one that is up to 0.1 eV per atom above the lowest.", "r²SCAN can give a metal moments that are too large, or that the real one lacks, and can choose the wrong order."], "caution": "Some of these results are doubtful; see the notes after them.", "values": {"electron_phonon_coupling_lambda": null, "superconducting_temperature_K": null}, "structure": {"cell": {"a": 9.911, "c": 6.279}, "sites": [["Ce", "2b", "1/3", "2/3", 0], ["Ce", "6c", 0.1266, 0.8734, 0.2229], ["Ce", "6c", 0.4623, 0.5377, 0.5106], ["Ir", "6c", 0.1881, 0.8119, 0.7596]], "relaxed_in": "r²SCAN", "starting_structure": "a calculated one from the Materials Project"}, "ground_state": {"method": "r²SCAN", "program": "dft", "energy_above_hull_meV_per_atom": 0, "magnetic_order": "ferrimagnetic", "kind_of_order_is_decided_in_this_method": false}, "notes_on_the_results": {"notes": ["No value is given. The ground state has moments, which a run in PBEsol didn't keep, and this calculation is of the crystal without them.", "It is a semimetal or a poor metal, with a plasma energy of 1.2 eV in r²SCAN, whose few carriers depend too much on the functional and the mesh. The run's numbers follow all the same. They may be far off.", "Coupling: λ = 1.16, with 2.25 states per eV per atom at r²SCAN's Fermi level. The phonons that couple have a logarithmic mean of 5.4 meV and a root mean square of 6.7 meV, so λ⟨ω²⟩ = 52 meV². That product goes inversely as the mass of the atoms that move, so it weighs light atoms most, and compares the strength of scattering only between crystals of like masses. The highest phonon is 18.0 meV.", "Phonons under 5.0 meV give half of λ. By wavevector, the 48% of the zone that couples most strongly gives half. The three lowest of the 60 branches give 24%. By the atoms that move, Ce gives 0.83 and Ir gives 0.33.", "Transition: the isotropic Eliashberg equations give 4.8 K with an assumed repulsion of μ* = 0.13 at the phonons' root mean square energy, 5.6 K with 0.10 and 4.0 K with 0.16. McMillan's formula gives 4.8 K, and Allen and Dynes's 5.1 K.", "The anisotropic equations, which let the gap vary over the Fermi surface as it can in a clean crystal, and follow the density of states away from the Fermi level, give 4.8 K. At a quarter of that temperature, the middle 90% of the states at the Fermi level have gaps of 0.63 to 1.01 meV, a spread of 46% of their mean.", "The coupling makes the electrons 1 + λ = 2.16 times as heavy, and with that their heat capacity over the temperature is γ = 114.57 mJ/(mol K²) per formula unit. The bands alone give a plasma energy of E = 1.2 eV and a Fermi speed of v = 0.08 × 10⁶ m/s, in the mean over directions. Without defects, the London penetration depth is then ħc√(1 + λ)/E = 234 nm. Mitrović's fit gives a superconducting gap of Δ = 0.824 meV for the isotropic transition, and so a coherence length of ħv/(πΔ(1 + λ)) = 9.54 nm.", "With an eighth of the points on the mesh for the Fermi surface, λ comes out 4% lower, and the transition 0.3 K lower. The full mesh's density of states is within 3% of the converged one. The phonons' own mesh wasn't refined.", "r²SCAN treats the f electrons of Ce as ordinary band electrons, which is wrong where they are nearly localised. Their repulsion, which is left out, makes them heavier, and can break pairs or bind them without phonons, so the real heat capacity and transition may be quite different. Spin–orbit coupling is left out, which may matter with Ce and Ir.", "The remaining notes are on the crystal's structure and ground state.", "The magnetic order is undecided, since the lowest states are too close to rank with confidence.", "In its magnetic order, a distortion strains the crystal by up to 0.8% and shifts atoms by up to 0.09 Å, which is averaged out in the structure that is given."]}, "run_times": {"this_property": ["r²SCAN single point (20 atoms, 36 k-points): 48 s on 4 vCPUs (Intel Xeon).", "r²SCAN single point (20 atoms, 200 k-points): 36 s on 16 vCPUs (Intel Xeon).", "r²SCAN relaxation (20 atoms, 96 k-points, 7 steps): 95 s on 16 vCPUs (Intel Xeon).", "r²SCAN DFPT electron–phonon coupling with its ground state, Boltzmann resistivity and Eliashberg equations (20 atoms, 6×6×6 k-mesh, 2×2×2 q-mesh, 14×14×14 fine k- and q-mesh): 2.6 h on 60 vCPUs (Intel Xeon).", "Together these used 154 vCPU-hours."]}}